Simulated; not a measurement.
{"subject": "Diffusion of F as an interstitial along the coincidence interface of tetragonal MoSi2(110) with O-terminated α-quartz SiO2(0001)", "series": ["Interstitials diffusing along the coincidence interface of tetragonal MoSi2(110) with O-terminated α-quartz SiO2(0001), in which the moving element changes", "Diffusion of F as an interstitial along interfaces of MoSi2 (C11b), in which the liner or cap changes"], "method": "Plane-wave PAW r²SCAN, at a cutoff of 570 eV, with no spin–orbit coupling, zero-point energy, tunnelling or entropy. The periodic cell has 260 sites and one defect, 13.6 Å from its images. Its size is fixed, as are the atoms at its second interface, 11.6 Å away. The perfect crystal's cell has 81 sites, and meshes that are about as dense. The perfect crystal's lowest form was also relaxed in r²SCAN in a cell of 432 sites. That changes its lowest energy by -0.17 eV in r²SCAN, -0.16 eV in PBEsol and -0.16 eV in RPBE, and the segregation energies count from there. The perfect crystal's barriers are still the smaller cell's. A learned potential proposed the defect's forms and the hops between them, some of several atoms at once, from 4.5 Å into the MoSi2, where heights are negative, to 1.0 Å beyond the interface. The guest wasn't tried on the sites of the SiO2 or inside that, where it may lie lower. An optimiser of ours then relaxed on r²SCAN's forces the forms that might be lowest, and the forms and saddles of the lowest routes, aiming at 0.03 eV/Å, on 2 k-points and with a Gaussian smearing of 0.25 eV. Those runs had no spin. For some lesser hop it found only a path that stays under the route's top, and no saddle. Hops in which atoms pass from site to site in a ring round the cell, or that take an antisite about half its width from the rest of the defect, were left out. Each relaxed hop was traced from end to end, in steps that move no atom by more than about 1 Å, so a short one may have no points but its ends and its top. No frequencies were calculated. Each energy is a single point on 16 k-points, with a search for lower electronic states, extrapolated from a smearing of 0.15 eV. There the program solves a few k-points and interpolates to the rest, and the search's trials take a coarser mesh. The other methods are such single points on r²SCAN's deciding structures, on 16 k-points, scaled to their own volume of MoSi2: PBEsol (510 eV, lengths × 0.9978) and RPBE (510 eV, lengths × 1.0101). Lengths, charges and moments are r²SCAN's. A route is a chain of hops that carries F on without end, at least partly along the named direction, and its migration barrier is its highest point over that defect's lowest form. Each migration barrier counts from the lowest state in its own cell, so where the interface binds the mover it can have a higher one than the crystal and still carry more.", "known_errors": "In random cases without a gap, a second search, twice as hard and on another potential, changed the easiest direction's value by 0.03 eV on average (2% of the mean value), and by over 0.1 eV in 4 of 32, and the other direction's by 0.02 eV on average (1% of the mean value), and by over 0.1 eV in 3 of 32. In tests, mostly of metals' grain boundaries, a new search in a cell of about twice the area changed the easiest direction's value by 0.15 eV on average (8% of the mean value), and by over 0.1 eV in 7 of 12, and the other direction's by 0.13 eV on average (6% of the mean value), and by over 0.1 eV in 3 of 11. One ordered boundary or interface at 0 K isn't a real one, which is more disordered and has many routes. In MoSi2 and WSi2 a defect's energy can converge slowly with the cell's size. So a weak binding's sign may differ at a lower coverage. ", "lab_check": "This sort missed its lab check, of activation energies along wires' interfaces. Differences between liners or caps were off by 0.39 eV, or 128% of their measured size. Real liners and caps are often amorphous, and ours are crystals.", "clean_interface": {"method": "r²SCAN", "surface_cells_of_wire_and_partner": [9, 7], "angle_between_their_shortest_lattice_vectors_deg": 19.0, "wire_strain_percent": 0, "partner_principal_strains_percent": [4.4, 4.0], "wire_thickness_A": 11.6, "partner_thickness_A": 11.3, "wire_atoms_in_a_full_layer": 27, "wire_atoms_added_at_the_interface": 6, "wires_outer_layers": [{"atoms": 6, "spacing_from_the_partners_first_layer_A": 0.84}, {"atoms": 27, "spacing_from_the_partners_first_layer_A": 2.99}], "pairs_across_the_interface": {"Mo-O": {"shortest_A": 1.95, "within_2.64_A": {"pairs_per_nm2": 2.5, "mean_A": 2.26}}, "Mo-Si": {"shortest_A": 3.43}, "Si-O": {"shortest_A": 1.62, "within_2.12_A": {"pairs_per_nm2": 7.5, "mean_A": 1.64}}, "Si-Si": {"shortest_A": 2.95}}, "work_of_parting_one_layer_within_the_wire_J_m2": 3.98, "partner": "Every layer of it has distorted, by 0.36 to 0.96 Å.", "found_by": "learned potentials' searches over translations and the number of the wire's formula units, with the lowest forms relaxed in r²SCAN. The orientation and termination were chosen, and the interface was kept sharp.", "antisites": "The clean interface already has Mo on a site of the crystal's Si (1.3 Å from the plane). Sites here are named by their atoms in the clean cell. So a guest or vacancy in such an atom's place is really on the other sublattice, and its binding includes that antisite's removal, while the other element in its place restores the crystal's order."}, "doubts": ["Some of these results are doubtful; see the notes after them."], "in_the_perfect_crystal": [{"defect": "F as an interstitial", "searched": {"PET-MAD": {"starts": 26, "forms": 2, "paths": 43}, "r²SCAN": {"forms": 2, "paths": 2}}, "forms": [{"form": "A", "F": {"neighbours_A": {"Si": [1.57]}, "next_atom_beyond_those_A": 1.97, "Voronoi_volume_A3": 10.6, "Bader_charge_e": -0.98}, "over_the_lowest_form_eV": {"r²SCAN": 0.0}}, {"form": "B", "F": {"neighbours_A": {"Si": [1.68]}, "next_atom_beyond_those_A": 2.13, "Voronoi_volume_A3": 10.2, "Bader_charge_e": -0.97}, "over_the_lowest_form_eV": {"r²SCAN": 0.08}}], "main_hops": [{"hop": 1, "between_forms": ["A", "B"], "atoms_that_move_A": [["F", 2.01]], "F_at_the_top": {"neighbours_A": {"Si": [1.67, 1.88], "Mo": [2.1]}, "next_atom_beyond_those_A": 2.51, "Voronoi_volume_A3": 10.1, "Bader_charge_e": -1.04}, "top_over_its_two_ends_eV": {"r²SCAN": [0.47, 0.39]}, "top_over_the_lowest_form_eV": {"r²SCAN": 0.47}}], "lowest_route_in_any_direction": {"hops_in_a_repeat": 2, "repeat_A": 3.2, "highest_hop": 1, "migration_barrier_eV": {"r²SCAN": 0.47, "PBEsol": 0.24, "RPBE": 0.29}}}], "structures": {"of": "F as an interstitial, at the interface, relaxed in r²SCAN", "cell_A": [[13.5521, 0.0, 0.0], [6.7438, 11.755, 0.0], [-0.2335, 0.089, 22.9267]], "interface_at_z_A": 11.46, "symbols": "Mo Si Si Mo Si Si Mo Si Si Mo Si Si Mo Si Si Mo Si Si Mo Si Si Mo Si Si Mo Si Si Si Si Si Si Si Si Si O O O O O O O O O O O O O O Mo Si Si Mo Si Si Mo Si Si Mo Si Si Mo Si Si Mo Si Si Mo Si Si Mo Si Si Mo Si Si Mo Si Si Mo Si Si Mo Si Si Mo Si Si Mo Si Si Mo Si Si Mo Si Si Mo Si Si Mo Si Si Mo Si Si Mo Si Si Mo Si Si Mo Si Si Mo Si Si Mo Si Si Mo Si Si Mo Si Si Mo Si Si Mo Si Si Mo Si Si Mo Si Si Mo Si Si Mo Si Si Mo Si Si Mo Si Si Mo Si Si Mo Si Si O O O O O O O O O O O O O O Si Si Si Si Si Si Si O O O O O O O O O O O O O O Si Si Si Si Si Si Si O O O O O O O O O O O O O O Si Si Si Si Si Si Si O O O O O O O O O O O O O O Si Si Si Si Si Si Si O O O O O O O O O O O O O O Mo Si Si Si Si Mo F", "lowest_form_A": [[9.69, 11.63, 0.64], [5.21, 1.28, 0.84], [2.94, 2.71, 0.67], [14.15, 11.67, 0.77], [9.55, 1.26, 0.92], [7.4, 2.48, 0.44], [5.17, 3.84, 0.82], [7.38, 5.06, 0.49], [5.2, 6.38, 0.85], [18.68, 11.58, 0.72], [13.56, 1.62, 1.1], [11.52, 3.01, 22.49], [9.67, 3.85, 0.74], [11.93, 5.32, 0.37], [9.69, 6.48, 0.52], [7.37, 7.8, 0.74], [9.78, 9.14, 0.86], [7.35, 10.4, 0.46], [14.16, 3.92, 0.7], [16.52, 5.21, 0.25], [14.22, 6.48, 0.78], [11.91, 7.84, 0.81], [14.21, 8.98, 0.28], [11.92, 10.47, 0.47], [16.52, 7.82, 0.68], [18.68, 9.07, 0.96], [16.35, 10.42, 0.34], [10.86, 0.27, 20.84], [16.52, 6.66, 20.63], [13.0, 10.16, 20.71], [11.74, 5.02, 20.39], [7.98, 8.31, 20.95], [7.0, 3.8, 20.74], [2.15, 1.63, 20.87], [17.23, 10.8, 21.85], [2.8, 5.29, 21.49], [13.62, 8.91, 21.53], [11.55, 3.5, 20.9], [8.48, 7.14, 22.01], [7.43, 2.56, 21.69], [2.37, 0.24, 21.64], [16.38, 7.92, 21.61], [1.94, 2.75, 22.06], [11.59, 6.01, 21.66], [11.33, 1.36, 22.0], [6.74, 5.06, 21.74], [12.47, 11.17, 21.88], [7.2, 9.37, 21.97], [10.79, 9.75, 3.02], [13.07, 11.02, 2.9], [4.03, 0.56, 2.94], [15.33, 9.73, 3.0], [17.55, 11.04, 2.89], [8.53, 0.55, 3.01], [6.29, 1.89, 3.01], [8.57, 3.21, 2.91], [6.3, 4.48, 2.93], [6.3, 9.73, 3.02], [8.55, 11.04, 2.89], [13.07, 0.47, 3.07], [10.84, 1.87, 2.98], [13.05, 3.31, 2.93], [10.81, 4.5, 2.86], [8.56, 5.83, 2.94], [10.82, 7.13, 2.94], [8.51, 8.41, 2.94], [1.8, 1.89, 2.88], [4.05, 3.23, 2.96], [15.31, 4.53, 2.9], [13.07, 5.84, 2.96], [15.36, 7.15, 2.92], [13.06, 8.46, 2.91], [4.04, 5.83, 3.01], [6.31, 7.12, 2.98], [17.54, 8.42, 3.02], [11.93, 7.77, 5.21], [14.2, 9.09, 5.19], [11.93, 10.38, 5.23], [16.45, 7.77, 5.24], [5.16, 9.09, 5.24], [16.43, 10.38, 5.21], [14.18, 11.7, 5.23], [9.72, 1.26, 5.2], [7.44, 2.55, 5.22], [7.42, 7.77, 5.23], [9.68, 9.09, 5.2], [7.41, 10.37, 5.25], [18.7, 11.69, 5.24], [0.67, 1.26, 5.22], [11.94, 2.56, 5.22], [9.69, 3.86, 5.2], [11.94, 5.17, 5.21], [9.66, 6.45, 5.18], [9.65, 11.71, 5.2], [5.19, 1.25, 5.19], [2.89, 2.55, 5.19], [14.2, 3.85, 5.19], [2.9, 5.17, 5.23], [14.18, 6.47, 5.18], [5.16, 3.86, 5.22], [7.44, 5.17, 5.19], [5.15, 6.47, 5.21], [13.08, 5.8, 7.48], [15.32, 7.14, 7.45], [13.06, 8.44, 7.48], [4.02, 5.83, 7.47], [6.29, 7.12, 7.5], [17.61, 8.46, 7.55], [15.32, 9.74, 7.47], [17.58, 11.05, 7.5], [8.57, 0.61, 7.47], [8.55, 5.8, 7.48], [10.81, 7.11, 7.44], [8.54, 8.41, 7.49], [6.28, 9.71, 7.49], [8.52, 11.02, 7.49], [13.05, 0.61, 7.48], [10.81, 1.93, 7.46], [13.06, 3.2, 7.53], [10.81, 4.49, 7.53], [10.79, 9.73, 7.45], [13.06, 11.05, 7.5], [4.03, 0.58, 7.43], [1.77, 1.9, 7.46], [4.05, 3.22, 7.46], [15.32, 4.5, 7.52], [6.3, 1.91, 7.45], [8.57, 3.22, 7.51], [6.29, 4.51, 7.48], [14.3, 3.82, 9.79], [2.95, 5.25, 9.74], [14.18, 6.47, 9.7], [5.14, 3.86, 9.62], [7.46, 5.1, 9.73], [5.13, 6.47, 9.74], [16.44, 7.84, 9.7], [14.18, 9.17, 9.77], [16.4, 10.48, 9.75], [9.73, 3.86, 9.79], [12.04, 5.08, 9.75], [9.72, 6.44, 9.68], [7.45, 7.72, 9.73], [9.73, 9.05, 9.74], [16.63, 8.74, 11.94], [18.7, 11.69, 9.66], [14.14, 1.26, 9.68], [9.78, 1.28, 9.73], [11.95, 7.75, 9.65], [11.85, 10.37, 9.73], [5.15, 1.26, 9.67], [9.59, 11.66, 9.65], [8.95, 11.4, 11.93], [2.93, 2.44, 9.65], [14.13, 11.75, 9.65], [6.57, 0.25, 12.01], [7.38, 2.55, 9.73], [15.78, 9.65, 12.96], [15.31, 4.99, 13.1], [11.31, 8.17, 13.17], [10.05, 3.7, 11.94], [6.35, 6.72, 12.96], [5.42, 1.37, 12.48], [0.84, 0.1, 12.72], [18.24, 8.81, 12.51], [3.52, 3.29, 12.33], [13.58, 7.04, 12.77], [12.48, 2.02, 12.61], [8.75, 5.87, 12.71], [7.77, 0.3, 13.14], [9.63, 10.31, 12.9], [5.5, 7.92, 13.64], [4.51, 2.41, 13.31], [14.32, 6.06, 13.83], [13.37, 1.05, 13.56], [9.42, 4.45, 13.22], [15.21, 10.83, 13.94], [10.39, 9.3, 13.88], [16.46, 11.42, 14.75], [15.27, 6.98, 14.77], [11.31, 10.18, 14.86], [10.58, 4.84, 14.3], [6.55, 8.88, 14.4], [5.53, 3.38, 14.1], [14.36, 1.88, 14.55], [4.36, 7.3, 14.59], [3.48, 1.61, 14.28], [13.2, 5.26, 14.65], [12.35, 0.14, 14.43], [8.22, 3.64, 14.0], [14.09, 10.13, 14.86], [9.22, 8.48, 14.62], [17.86, 11.77, 15.47], [16.66, 7.11, 15.6], [12.7, 10.23, 15.68], [11.75, 5.14, 15.36], [7.83, 8.71, 15.4], [6.9, 3.55, 14.96], [2.24, 1.86, 15.32], [18.16, 10.58, 16.52], [3.36, 5.76, 16.44], [12.68, 8.94, 16.64], [11.87, 3.92, 16.41], [7.59, 7.4, 16.28], [7.01, 2.29, 15.99], [2.31, 0.69, 16.43], [16.57, 8.42, 16.53], [2.45, 3.31, 15.98], [11.46, 6.55, 16.12], [10.91, 1.43, 16.21], [6.74, 4.92, 15.81], [12.68, 11.64, 16.46], [7.95, 10.04, 16.27], [17.37, 9.5, 17.45], [2.71, 4.43, 17.1], [12.0, 7.61, 17.23], [11.32, 2.63, 17.21], [7.26, 5.96, 16.92], [6.57, 1.2, 17.12], [8.51, 11.17, 17.27], [16.26, 10.33, 18.31], [14.83, 4.82, 17.75], [10.72, 8.09, 18.12], [10.0, 3.11, 18.01], [6.1, 6.25, 18.01], [5.42, 1.79, 18.09], [7.25, 11.64, 18.16], [4.92, 8.69, 18.32], [3.76, 3.87, 18.18], [13.2, 6.93, 18.05], [12.48, 2.06, 18.2], [8.63, 5.37, 17.54], [7.93, 0.76, 17.9], [9.7, 10.56, 18.19], [5.56, 7.38, 19.04], [4.54, 2.76, 19.06], [14.18, 5.89, 18.78], [13.24, 0.94, 19.07], [9.35, 4.46, 18.65], [15.34, 11.5, 18.97], [10.35, 9.35, 19.07], [9.57, 0.62, 19.94], [15.38, 6.69, 19.47], [11.72, 9.81, 19.79], [10.57, 5.32, 19.3], [6.86, 7.82, 19.92], [5.6, 3.51, 20.01], [0.77, 1.67, 20.02], [4.43, 6.68, 19.94], [3.44, 1.95, 19.93], [13.24, 5.09, 19.8], [18.9, 11.82, 19.9], [8.22, 4.06, 19.72], [14.14, 10.84, 19.8], [9.25, 8.9, 20.17], [11.94, 2.51, 10.81], [7.64, 6.75, 11.93], [12.29, 7.66, 11.99], [7.37, 10.34, 9.78], [15.62, 3.97, 11.88], [5.13, 9.13, 10.21], [12.52, 10.63, 12.46]], "top_of_the_easiest_route_A": [[9.69, 11.63, 0.64], [5.21, 1.28, 0.84], [2.94, 2.71, 0.67], [14.15, 11.67, 0.77], [9.55, 1.26, 0.92], [7.4, 2.48, 0.44], [5.17, 3.84, 0.82], [7.38, 5.06, 0.49], [5.2, 6.38, 0.85], [18.68, 11.58, 0.72], [13.56, 1.62, 1.1], [11.52, 3.01, 22.49], [9.67, 3.85, 0.74], [11.93, 5.32, 0.37], [9.69, 6.48, 0.52], [7.37, 7.8, 0.74], [9.78, 9.14, 0.86], [7.35, 10.4, 0.46], [14.16, 3.92, 0.7], [16.52, 5.21, 0.25], [14.22, 6.48, 0.78], [11.91, 7.84, 0.81], [14.21, 8.98, 0.28], [11.92, 10.47, 0.47], [16.52, 7.82, 0.68], [18.68, 9.07, 0.96], [16.35, 10.42, 0.34], [10.86, 0.27, 20.84], [16.52, 6.66, 20.63], [13.0, 10.16, 20.71], [11.74, 5.02, 20.39], [7.98, 8.31, 20.95], [7.0, 3.8, 20.74], [2.15, 1.63, 20.87], [17.23, 10.8, 21.85], [2.8, 5.29, 21.49], [13.62, 8.91, 21.53], [11.55, 3.5, 20.9], [8.48, 7.14, 22.01], [7.43, 2.56, 21.69], [2.37, 0.24, 21.64], [16.38, 7.92, 21.61], [1.94, 2.75, 22.06], [11.59, 6.01, 21.66], [11.33, 1.36, 22.0], [6.74, 5.06, 21.74], [12.47, 11.17, 21.88], [7.2, 9.37, 21.97], [10.78, 9.75, 3.02], [13.07, 11.02, 2.9], [4.03, 0.57, 2.94], [15.32, 9.73, 3.0], [17.55, 11.04, 2.89], [8.53, 0.56, 3.01], [6.29, 1.9, 3.01], [8.57, 3.21, 2.91], [6.3, 4.49, 2.93], [6.29, 9.73, 3.01], [8.55, 11.04, 2.89], [13.07, 0.48, 3.07], [10.83, 1.88, 2.98], [13.05, 3.31, 2.93], [10.8, 4.51, 2.86], [8.55, 5.83, 2.94], [10.82, 7.14, 2.94], [8.51, 8.42, 2.94], [1.8, 1.89, 2.88], [4.05, 3.24, 2.96], [15.31, 4.54, 2.9], [13.07, 5.85, 2.96], [15.35, 7.15, 2.92], [13.06, 8.46, 2.92], [4.03, 5.84, 3.01], [6.31, 7.12, 2.98], [17.53, 8.43, 3.02], [11.93, 7.78, 5.22], [14.2, 9.1, 5.19], [11.92, 10.39, 5.22], [16.44, 7.78, 5.25], [5.16, 9.09, 5.24], [16.43, 10.38, 5.21], [14.18, 11.7, 5.23], [9.71, 1.26, 5.2], [7.43, 2.56, 5.22], [7.41, 7.78, 5.23], [9.67, 9.09, 5.21], [7.4, 10.37, 5.24], [18.7, 11.7, 5.23], [0.66, 1.26, 5.21], [11.94, 2.57, 5.21], [9.69, 3.87, 5.2], [11.94, 5.18, 5.22], [9.66, 6.46, 5.18], [9.64, 11.72, 5.2], [5.18, 1.25, 5.19], [2.89, 2.55, 5.19], [14.2, 3.85, 5.19], [2.89, 5.18, 5.23], [14.17, 6.47, 5.18], [5.16, 3.87, 5.22], [7.44, 5.18, 5.21], [5.14, 6.47, 5.21], [13.07, 5.81, 7.48], [15.32, 7.15, 7.46], [13.05, 8.44, 7.47], [4.01, 5.83, 7.47], [6.28, 7.13, 7.51], [17.6, 8.47, 7.55], [15.31, 9.76, 7.48], [17.57, 11.06, 7.5], [8.56, 0.62, 7.45], [8.55, 5.8, 7.48], [10.79, 7.12, 7.48], [8.53, 8.4, 7.5], [6.26, 9.73, 7.49], [8.5, 11.03, 7.48], [13.04, 0.62, 7.47], [10.81, 1.94, 7.45], [13.05, 3.21, 7.53], [10.8, 4.51, 7.55], [10.78, 9.74, 7.46], [13.04, 11.06, 7.5], [4.02, 0.59, 7.42], [1.76, 1.91, 7.45], [4.04, 3.22, 7.46], [15.31, 4.51, 7.52], [6.3, 1.91, 7.46], [8.58, 3.23, 7.51], [6.29, 4.51, 7.48], [14.29, 3.83, 9.8], [2.94, 5.25, 9.75], [14.18, 6.47, 9.71], [5.14, 3.86, 9.62], [7.47, 5.12, 9.7], [5.12, 6.46, 9.75], [16.43, 7.85, 9.71], [14.18, 9.17, 9.76], [16.39, 10.49, 9.75], [9.73, 3.85, 9.79], [12.01, 5.11, 9.76], [9.76, 6.51, 9.99], [7.39, 7.72, 9.71], [9.71, 9.05, 9.7], [16.62, 8.76, 11.94], [18.69, 11.72, 9.65], [14.13, 1.27, 9.68], [9.77, 1.29, 9.7], [11.98, 7.79, 9.65], [11.83, 10.39, 9.76], [5.11, 1.27, 9.63], [9.57, 11.68, 9.63], [8.91, 11.42, 11.9], [2.91, 2.46, 9.65], [14.12, 11.76, 9.68], [6.73, 0.56, 11.9], [7.37, 2.58, 9.73], [15.69, 9.63, 12.94], [15.25, 4.92, 13.15], [11.45, 8.31, 13.2], [10.01, 3.54, 11.95], [6.39, 6.9, 12.96], [5.37, 1.29, 12.47], [0.82, 0.07, 12.72], [18.21, 8.91, 12.53], [3.51, 3.28, 12.34], [13.62, 7.03, 12.74], [12.46, 2.01, 12.61], [8.12, 5.23, 12.77], [7.6, 0.22, 13.22], [9.65, 10.33, 12.83], [5.51, 8.05, 13.66], [4.5, 2.4, 13.31], [14.29, 6.04, 13.84], [13.36, 1.05, 13.55], [9.29, 4.19, 13.25], [15.19, 10.8, 13.95], [10.46, 9.41, 13.85], [16.49, 11.45, 14.62], [15.27, 6.94, 14.77], [11.44, 10.4, 14.67], [10.43, 4.86, 14.22], [6.6, 9.0, 14.41], [5.6, 3.33, 14.03], [14.38, 1.9, 14.5], [4.38, 7.4, 14.61], [3.5, 1.61, 14.31], [13.08, 5.32, 14.61], [12.37, 0.17, 14.49], [8.34, 3.22, 14.2], [14.16, 10.13, 14.98], [9.32, 8.62, 14.69], [17.84, 11.72, 15.46], [16.67, 7.06, 15.58], [12.7, 10.18, 15.68], [11.63, 5.06, 15.3], [7.86, 8.67, 15.39], [6.92, 3.34, 15.0], [2.23, 1.79, 15.31], [18.09, 10.44, 16.41], [3.4, 5.65, 16.31], [12.48, 8.74, 16.34], [11.82, 3.74, 16.21], [7.61, 7.21, 15.98], [6.81, 2.04, 15.96], [2.25, 0.5, 16.29], [16.53, 8.29, 16.63], [2.41, 3.18, 16.09], [11.31, 6.35, 16.23], [10.83, 1.28, 16.34], [6.79, 4.7, 15.89], [12.64, 11.4, 16.72], [7.9, 9.82, 16.5], [17.34, 9.44, 17.44], [2.72, 4.4, 17.09], [11.9, 7.51, 17.19], [11.28, 2.57, 17.19], [7.27, 5.9, 16.85], [6.5, 1.06, 17.2], [8.48, 11.1, 17.3], [16.26, 10.32, 18.28], [14.86, 4.88, 17.72], [10.7, 8.09, 18.12], [10.0, 3.15, 17.99], [6.12, 6.32, 17.91], [5.37, 1.72, 18.15], [7.24, 11.67, 18.14], [4.92, 8.72, 18.34], [3.77, 3.88, 18.19], [13.19, 6.97, 18.0], [12.47, 2.1, 18.19], [8.63, 5.42, 17.57], [7.92, 0.76, 17.93], [9.71, 10.59, 18.23], [5.57, 7.38, 19.02], [4.54, 2.76, 19.07], [14.17, 5.92, 18.75], [13.24, 0.96, 19.06], [9.35, 4.47, 18.65], [15.35, 11.48, 18.97], [10.35, 9.36, 19.07], [9.57, 0.61, 19.94], [15.36, 6.71, 19.49], [11.72, 9.8, 19.78], [10.56, 5.33, 19.31], [6.86, 7.79, 19.92], [5.61, 3.52, 20.0], [0.77, 1.68, 20.02], [4.43, 6.66, 19.9], [3.43, 1.97, 19.94], [13.22, 5.1, 19.76], [18.89, 11.83, 19.9], [8.22, 4.06, 19.72], [14.15, 10.82, 19.81], [9.25, 8.91, 20.18], [11.91, 2.51, 10.81], [7.65, 6.56, 11.96], [12.34, 7.69, 11.98], [7.36, 10.34, 9.78], [15.59, 3.95, 11.89], [5.14, 9.12, 10.16], [9.62, 6.8, 11.84]]}, "notes_on_the_results": {"doubts": ["The migration barrier in the easiest direction may be too high, as a route that might be lower wasn't finished.", "The migration barrier along [-111] may be too high, as a route that might be lower wasn't finished.", "The migration barrier along the normal to [-111] may be too high, as a route that might be lower wasn't finished."]}, "run_times": ["search for forms and paths on the learned potential PET-OMAT (261 atoms): 13,166 s on 16 vCPUs (AMD EPYC).", "r²SCAN relaxations of forms, paths and saddles in the DFT code, 19 runs (261 atoms): 41 to 807 s each on one H100.", "force constants on the learned potential PET-OMAT, from which DFT's optimiser starts, 14 runs (261 atoms): 52 to 655 s each on 8 vCPUs (AMD EPYC, AMD EPYC 9755, Intel Xeon).", "search for forms and paths on the learned potential PET-OMAT, 15 runs (261 atoms): 2,820 to 9,525 s each on 8 vCPUs (AMD EPYC, AMD EPYC 9755, Intel Xeon).", "r²SCAN single point, with a search for lower electronic states, in the DFT code, 14 runs (260 to 433 atoms): 63 to 134 s each on one H100.", "PBEsol stresses of the perfect crystal, for its lattice, in the DFT code (3 atoms): 20 s on 16 vCPUs (AMD EPYC).", "PBEsol single point, with a search for lower electronic states, in the DFT code, 5 runs (261 to 433 atoms): 28 to 42 s each on one H100.", "RPBE stresses of the perfect crystal, for its lattice, in the DFT code (3 atoms): 19 s on 16 vCPUs (AMD EPYC).", "RPBE single point, with a search for lower electronic states, in the DFT code, 5 runs (261 to 433 atoms): 26 to 45 s each on one H100.", "PBEsol single point, with a search for lower electronic states, in the DFT code (260 atoms): 483 s on 32 vCPUs (Intel Xeon).", "RPBE single point, with a search for lower electronic states, in the DFT code (260 atoms): 374 s on 32 vCPUs (AMD EPYC).", "search for forms and paths on the learned potential PET-MAD, 4 runs (82 atoms): 2 to 418 s each on 8 vCPUs (AMD EPYC, Intel Xeon).", "r²SCAN relaxations of forms, paths and saddles in the DFT code, 4 runs (82 atoms): 251 to 502 s each on 8 vCPUs (AMD EPYC 9755, Intel Xeon).", "r²SCAN single point, with a search for lower electronic states, in the DFT code, 5 runs (81 to 82 atoms): 350 to 1,269 s each on 8 vCPUs (AMD EPYC, AMD EPYC 9755, Intel Xeon, Intel Xeon 6975P-C).", "PBEsol single point, with a search for lower electronic states, in the DFT code, 4 runs (81 to 82 atoms): 134 to 253 s each on 8 vCPUs (AMD EPYC, AMD EPYC 9755).", "RPBE single point, with a search for lower electronic states, in the DFT code, 4 runs (81 to 82 atoms): 151 to 227 s each on 8 vCPUs (AMD EPYC, AMD EPYC 9755).", "r²SCAN relaxation (82 atoms): 84 s on 8 vCPUs (AMD EPYC).", "rev-vdW-DF2 stresses of the perfect crystal, for its lattice, in the DFT code (3 atoms): 36 s on 16 vCPUs (Intel Xeon).", "rev-vdW-DF2 single point, with a search for lower electronic states, in the DFT code, 2 runs (81 to 82 atoms): 183 to 249 s each on 8 vCPUs (AMD EPYC, Intel Xeon).", "r²SCAN relaxation (433 atoms): 38 s on one H100.", "rev-vdW-DF2 single point, with a search for lower electronic states, in the DFT code, 2 runs (432 to 433 atoms): 29 to 45 s each on one H100."]}